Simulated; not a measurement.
{"formula": "Co3PtTe8", "space_group": "C2/m", "property": "orbital make-up of the electronic states", "method": {"name": "r²SCAN+rVV10, with Löwdin's projections of the states", "program": "our DFT code", "known_error": "In our tests on 61 crystals, our DFT code and VASP agreed within 0.05 eV on a centre and 1 point on a share nine times in ten, but another choice of orbitals often changes a share by 10 to 60% of itself, and typically moves a centre by 0.1 eV, or by 0.3 for an early metal's d and 0.7 for a metal's p."}, "notes": ["Our DFT code projects the states on free atoms' orbitals, made orthogonal by Löwdin's method, and our own script averages over energy, so counts and shares are approximate.", "A shell's centre is the mean energy of the middle 80% of its filled states, over all its element's atoms, and its marks are the means around their 10% and 90% points. Its count includes its share of the bonds, so a formally empty shell has one too.", "Energies are from the Fermi level, and states are counted down to −12 eV, or −17 for Te 5s and Te 5p. A shell may have gaps between its marks, so its centre is a mean and needn't be a level. Weight in a distant band can pull a mark far out, and the centre too.", "Densities of states are of both spins, and are converged to about 5%, except beside narrow peaks and in dips. Those at the Fermi level are averaged over about 0.1 eV, so beside a steep edge they take in its tail.", "The rest of the states lies in shells that aren't named, such as most elements' outer s, or in no orbital, as between the atoms. Most metals' empty p shells aren't projected on, so their neighbours' counts and shares take in part of that weight.", "These states are calculated without spin–orbit coupling, which would split Pt 5d and Te 5p."], "structure": {"cell": {"a": 10.89, "b": 7.677, "c": 8.583, "beta": 129.21}, "sites": [["Co", "2a", 0, 0, 0], ["Co", "4f", 0.25, 0.25, 0.5], ["Pt", "2b", 0, 0.5, 0], ["Te", "4i", 0.048, 0, 0.3342], ["Te", "4i", 0.4462, 0, 0.651], ["Te", "8j", 0.2085, 0.2391, 0.1733]], "relaxed_in": "r²SCAN+rVV10", "starting_structure": "a calculated one from the Alexandria database"}, "values": {"filled_shells": {"Co 3d": {"electrons_per_atom": 8.0, "centre_eV": -1.62, "lower_mark_eV": -3.5, "upper_mark_eV": -0.7}, "Pt 5d": {"electrons_per_atom": 8.9, "centre_eV": -4.11, "lower_mark_eV": -5.9, "upper_mark_eV": -2.0}, "Te 5s": {"electrons_per_atom": 1.9, "centre_eV": -11.58, "lower_mark_eV": -13.0, "upper_mark_eV": -7.3}, "Te 5p": {"electrons_per_atom": 4.1, "centre_eV": -3.4, "lower_mark_eV": -6.0, "upper_mark_eV": -0.8}}, "states_at_the_fermi_level_per_eV_per_atom": 0.4, "mean_states_per_eV_per_atom_in_ranges_from_the_fermi_level": {"−1.5 to 0 eV": 1.16, "−0.3 to 0 eV": 0.48, "0 to 0.3 eV": 0.35, "0 to 1.5 eV": 0.42}, "shares_at_the_fermi_level_percent": {"Te 5p": 69, "Co 3d": 23, "Pt 5d": 2, "Te 5s": 2, "the rest": 4}, "states_at_the_fermi_level_per_eV_per_atom_of_its_element": {"Co 3d": 0.37, "Pt 5d": 0.099, "Te 5s": 0.009, "Te 5p": 0.41}}, "ground_state": {"method": "r²SCAN+rVV10", "program": "our DFT code", "energy_above_hull_meV_per_atom": 19, "magnetic_order": "none"}, "notes_on_the_results": {"notes": ["Within 1.5 eV of the Fermi level the density of states, per eV and atom and averaged over about 0.1 eV, is highest (2.15) at −1.15 eV. It stays above half of that from −1.53 to −0.63 eV, which reaches beyond those 1.5 eV. Within 1.5 eV of the Fermi level it is lowest (0.18) at +0.60 eV."]}, "run_times": {"this_property": ["Our DFT code, r²SCAN+rVV10 single point with density of states (12 atoms, 6×6×6 k-mesh, 12×12×12 k-mesh for the density of states): 82 s on 16 vCPUs (AMD EPYC)."]}}